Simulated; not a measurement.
{"kind": "a ferroelectric domain wall in a random alloy", "material": "Al₀.₄₁₇In₀.₅₈₃N", "phase": "wurtzite (P6₃mc), whose non-polar parent has flat hexagonal layers. That phase is assumed, and needn't be the stable one, nor switch in practice", "condition": "on its own relaxed lattice", "wall": "180° wall on (10-10), the zigzag inversion boundary IDB*", "method": "Plane-wave PAW DFT at 0 K, with no applied field and no zero-point energy, in the DFT code, whose builds are named with the runs below. The main method is r²SCAN+rVV10, on whose forces the structures were relaxed. The periodic cell has 216 sites and two walls, and is 26 Å long. It holds one random arrangement (number 1), with the guests spread evenly over the planes, and its lattice is the single domain's, relaxed in the host's shape. The wall's energy is the mean of four walls, from two cells in which the domains have changed places, so that the alloy's local preference for either domain cancels. One wall was then put at four places, 2.9 Å apart, which climbing elastic bands join, with the wall held flat, so that all the rows of atoms in one plane reverse together. A wall that moves row by row meets lower barriers. The learned potential PET-MAD proposed starts and steps. It relaxed 6 shaken copies of each single domain, 11 of each place of the wall and several starting paths for each band, and DFT tried the lowest. A copy of a single domain in which a row had reversed wasn't counted, though in a rich alloy one can be lower. The values in r²SCAN, PBEsol, LDA and HSE06 are single points on the main method's structures, stretched as each one's lattice of the pure host is, which tend to agree better than separate relaxations would. In a rich alloy the pure host's stretch leaves the other methods under stress. The DFT code's energies are on a shifted 2×2×1 k-mesh, at a cutoff of 540 eV (510 in HSE06). Its search for lower electronic states was on for each of those points, which were closed shells, without spin.", "numerical_checks": "One arrangement in a small cell is only a sample. Along one series of AlScN the wall's energy strayed from a smooth trend by up to about 20%. Barriers hold only for the cell that is named, since in AlN eight lone defects' effects on one changed by 100% of their mean size, on average, in a cell of twice the area.", "series": ["The 180° wall on (10-10), the zigzag inversion boundary IDB*, in AlN alloyed with In, in arrangement 1, changing the share of its Al that is replaced", "The 180° wall on (10-10), the zigzag inversion boundary IDB*, in AlN with about 58% of its Al replaced, in arrangement 1, changing the guests"], "lab_check": "No measured barrier or binding energy was found, nor any directly measured wall energy, so those are unchecked. The main method met five of six marks on walls' structure and gap, which were set beforehand. At GaN's (10-10) wall one domain's Ga layers lie 7.5 pm along c from the other's N layers, against a measured 8 ± 1 (7% less), and the wall expands by 4.7 pm, against 0 ± 4, which is the miss (1.7% of the planes' spacing; Labat et al., doi:10.1021/acsnano.5b03857). That plane is lower than (11-20), as is seen. The gap there is unchanged within 0.4%, where luminescence suggests a fall of 0.55% (arXiv:1607.04036). That met its mark only barely, so small changes of a gap shouldn't be trusted. In GaN with 31% Sc, the steps between facing columns are 2% larger for the metals, and 15% smaller for N, than those imaged in a film that its authors modelled at that share (arXiv:2312.08645).", "doubts": ["Some of these results are doubtful; see the notes after them."], "wall_energy_mJ_per_m2": {"r²SCAN+rVV10": 263, "r²SCAN": 249, "PBEsol": 243, "LDA": 260, "HSE06": 239}, "mean_barrier_of_the_three_steps_in_both_directions_mJ_per_m2": {"r²SCAN+rVV10": 512, "r²SCAN": 510, "PBEsol": 478, "LDA": 502, "HSE06": 512}, "agreement": "The methods agree on the sign of the wall's energy, and span 9% of the largest value. The methods agree on the sign of the mean barrier to one step of the wall, and span 7% of the largest value.", "frame": "The wall lies in the xy plane, with the domain A above it and B below, and a step moves it upwards, so that B grows. From the non-polar parent, A's cations are shifted against its anions towards +x, and B's towards −x, and at a 90° wall both towards +z as well. A row is a line of atoms along x.", "steps": [{"band": 1, "cations_in_the_rows_that_reverse": {"In": 7, "Al": 5}, "barrier_upwards_and_downwards_eV": {"r²SCAN+rVV10": [3.442, 3.116], "r²SCAN": [3.439, 3.113], "PBEsol": [3.201, 2.922], "LDA": [3.315, 3.041], "HSE06": [3.449, 3.124]}}, {"band": 2, "cations_in_the_rows_that_reverse": {"Al": 5, "In": 7}, "barrier_upwards_and_downwards_eV": {"r²SCAN+rVV10": [3.555, 3.838], "r²SCAN": [3.564, 3.844], "PBEsol": [3.305, 3.592], "LDA": [3.422, 3.709], "HSE06": [3.59, 3.87]}}, {"band": 3, "cations_in_the_rows_that_reverse": {"Al": 5, "In": 7}, "barrier_upwards_and_downwards_eV": {"r²SCAN+rVV10": [3.564, 3.332], "r²SCAN": [3.552, 3.303], "PBEsol": [3.389, 3.169], "LDA": [3.499, 3.272], "HSE06": [3.544, 3.276]}}], "in_r²SCAN+rVV10": {"lattice_Å": {"a": 3.343, "c": 5.425}, "shift_between_the_domains_as_a_share_of_the_pure_host's": 1.131, "wall's_area_in_the_cell_Å2": 108.8, "pure_host's_wall_energy_mJ_per_m2": 257, "bonds_and_charges": {"about": "An ion's neighbours are the counter-ions within 1.27 times the mean of its three shortest bonds.", "in_a_single_domain": {"Al": {"ions_by_number_of_neighbours": {"4": 45}, "shortest_mean_longest_bond_Å": [1.849, 1.919, 1.995], "least_and_most_Bader_charge": [2.48, 2.5]}, "N": {"least_and_most_Bader_charge": [-2.47, -1.57]}, "In": {"ions_by_number_of_neighbours": {"4": 63}, "shortest_mean_longest_bond_Å": [2.093, 2.144, 2.229], "least_and_most_Bader_charge": [1.52, 1.57]}}, "within_2.9_Å_of_the_walls": {"Al": {"ions_by_number_of_neighbours": {"4": 20}, "shortest_mean_longest_bond_Å": [1.848, 1.912, 2.006], "least_and_most_Bader_charge": [2.48, 2.5]}, "N": {"least_and_most_Bader_charge": [-2.26, -1.57]}, "In": {"ions_by_number_of_neighbours": {"4": 28}, "shortest_mean_longest_bond_Å": [2.073, 2.137, 2.284], "least_and_most_Bader_charge": [1.52, 1.59]}}}}, "gap_on_the_k-mesh,_which_misses_Γ,_in_a_single_domain_and_with_the_walls_eV": {"r²SCAN+rVV10": [2.17, 2.12], "HSE06": [2.89, 2.84]}, "structure_in_r²SCAN+rVV10": {"about": "The atoms within 2.9 Å of the plane where the domains were joined, in Å.", "cell": [[10.85, 0.0, 0.0], [0.0, 10.03, 0.0], [-0.11, 1.644, 26.125]], "atoms": ["In -0.383 6.674 -1.910", "N 3.074 6.846 -1.859", "Al -0.362 -0.057 -1.972", "N 2.839 -0.225 -2.084", "In -0.486 3.388 -1.974", "N 3.018 3.342 -2.156", "Al 5.019 6.678 -1.852", "N 8.355 6.484 -1.810", "In 4.982 -0.088 -1.872", "N 8.603 0.128 -1.868", "In 5.166 3.367 -1.911", "N 8.198 3.368 -1.952", "Al 2.243 8.352 -1.039", "N 0.289 8.490 -0.974", "In 2.302 1.617 -1.161", "N 0.153 1.539 -1.173", "In 2.400 5.012 -1.002", "N 0.228 4.981 -0.822", "In 7.859 8.381 -0.978", "N 5.688 8.178 -1.005", "Al 7.894 1.684 -1.023", "N 5.982 1.600 -1.057", "Al 7.662 4.950 -0.985", "N 5.708 5.176 -0.894", "Al 0.360 8.354 0.965", "N 2.290 8.327 0.852", "In 0.118 1.678 0.987", "N 2.300 1.710 0.940", "Al 0.355 5.039 1.045", "N 2.239 5.021 1.095", "In 5.750 8.294 1.098", "N 7.913 8.533 1.165", "In 5.920 1.690 1.035", "N 8.203 1.687 0.960", "Al 5.862 5.006 0.998", "N 7.778 4.793 0.922", "In 2.924 10.026 1.945", "N -0.310 9.828 2.038", "In 3.038 3.341 2.011", "N -0.375 3.548 1.994", "In 3.130 6.690 1.953", "N -0.219 6.712 1.726", "Al 8.631 10.072 1.941", "N 5.039 10.062 1.946", "Al 8.580 3.360 1.895", "N 5.162 3.490 1.812", "In 8.491 6.600 1.878", "N 5.304 6.460 2.064"]}, "notes_on_the_results": {"doubts": ["Band 3 didn't fully converge, and the largest force at its top is 0.04 eV/Å."]}, "run_times": ["r²SCAN+rVV10 relaxation of the unit cell, with starts or steps proposed by the learned potential PET-MAD, and its Berry phases (4 atoms): 26 s on 8 vCPUs (AMD EPYC).", "r²SCAN+rVV10 relaxations and elastic bands of a clean wall in the DFT code, with starts or steps proposed by the learned potential PET-MAD (36 atoms): 259 s on 8 vCPUs (AMD EPYC).", "r²SCAN+rVV10 single points, with a search for lower electronic states (36 atoms): 39 s on 8 vCPUs (AMD EPYC).", "r²SCAN+rVV10 relaxations of the alloy's two single domains, in the DFT code, with starts or steps proposed by the learned potential PET-MAD (216 atoms): 519 s on 16 vCPUs (AMD EPYC).", "r²SCAN+rVV10 relaxations of the alloy with the wall at one place, in the DFT code, with starts or steps proposed by the learned potential PET-MAD, 5 runs (216 atoms): 303 to 379 s each on 16 vCPUs (AMD EPYC).", "r²SCAN+rVV10 elastic bands of one step of the wall, in the DFT code, with starts or steps proposed by the learned potential PET-MAD, 3 runs (216 atoms): 2,702 to 3,912 s each on 16 vCPUs (AMD EPYC).", "r²SCAN+rVV10 single points, with a search for lower electronic states (216 atoms): 786 s on 16 vCPUs (AMD EPYC).", "r²SCAN relaxation of the unit cell, with starts or steps proposed by the learned potential PET-MAD, and its Berry phases (4 atoms): 22 s on 8 vCPUs (AMD EPYC).", "r²SCAN single points, with a search for lower electronic states (216 atoms): 591 s on 16 vCPUs (AMD EPYC).", "PBEsol relaxation of the unit cell, with starts or steps proposed by the learned potential PET-MAD, and its Berry phases (4 atoms): 20 s on 8 vCPUs (AMD EPYC).", "PBEsol single points, with a search for lower electronic states (216 atoms): 484 s on 16 vCPUs (AMD EPYC).", "LDA relaxation of the unit cell, with starts or steps proposed by the learned potential PET-MAD, and its Berry phases (4 atoms): 17 s on 8 vCPUs (AMD EPYC).", "LDA single points, with a search for lower electronic states (216 atoms): 412 s on 16 vCPUs (AMD EPYC).", "HSE06 relaxation of the unit cell, with starts or steps proposed by the learned potential PET-MAD (4 atoms): 19 s on 8 vCPUs (AMD EPYC).", "HSE06 single points, with a search for lower electronic states (216 atoms): 194 s on one H200."]}